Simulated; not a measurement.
{"material": "amorphous Ta₀.₈B₀.₂O₂.₃ on Si₃Ge", "family": "amorphous insulators on silicon, germanium and other cubic channels", "design": {"channel": "Si3Ge", "host": "Ta", "guest": "B", "share": 0.2, "nitrogen": 0}, "what": "one cell of amorphous Ta₀.₈B₀.₂O₂.₃", "formula": "Ta24B6O69", "method": "Quenched from the melt with the learned potential PET-MAD, which also gave the vibrations, and relaxed with its cell in r²SCAN (our DFT code). The gap with vibrations is from one snapshot, so its difference from the gap at rest is noisy. A gap is at Γ. It passes over one filled level for every 20 anions, and up to as many empty ones that are spread over fewer than ten atoms. The optical permittivity is from r²SCAN in VASP.", "check_against_measurements": {"summary": "This method failed its check, against internal photoemission from one group on 12 channels and photoemission from seven groups on silicon. Between channels, a change in the insulator's conduction edge over the channel's valence edge was 0.68 eV off (root mean square), where 0.5 was allowed and predicting no change gives 0.70. A change of insulator was 0.69 eV off for electrons, against 0.64, and 0.87 for holes, against 0.92. Without silica, both were about twice as far off as predicting no change. Against internal photoemission, the conduction edges of insulators other than silica lay 0.5 eV too low on silicon, on average, and 0.5 eV too high on germanium. Barriers for holes were 0.7 eV too high on average, and Al₂O₃'s and HfO₂'s on silicon 0.9 to 2.3 eV too high. Nine of the alloy channels weren't compared, SiGe among them. The channel's gap, which the barrier for electrons subtracts, is unchecked, as are the density, the permittivity and the bonds.", "properties": {}}, "caveats": ["By our own rule, a cell is partly crystallised if its cations' strongest Bragg peak is over half a perfect crystal's. Glassy ones have 0.15 to 0.4 of it, and some lie between.", "The hybrid's gaps of these glasses can miss those of real films by about 2 eV either way. Silica's is 9.9 eV against a measured 8.9 (Afanas'ev and Stesmans, 2000)."], "quench_ps": 14.1, "partly_crystallised": false, "density_g_cm3": 6.591, "optical_permittivity_zz": 3.899, "gap_ev": {"r2scan": 4.09, "hse06": 5.183, "dielectric_dependent_pbe0": 6.013, "dielectric_dependent_pbe0_with_vibrations": 5.471}, "cations": {"B": {"anions_around": 2.833, "median_bond_angstrom": 1.37}, "Ta": {"anions_around": 5.792, "median_bond_angstrom": 1.96}}, "largest_force_left_ev_angstrom": 0.08, "structure_from_learned_potential": {"lattice_angstrom": [[11.233, 0.0, 0.0], [0.0, 11.233, 0.0], [0.0, 0.0, 11.233]], "sites_fractional": [["O", 0.4886, 0.7481, 0.6177], ["Ta", 0.7353, 0.6541, 0.2966], ["Ta", 0.8131, 0.5107, 0.0198], ["Ta", 0.7102, 0.2598, 0.2245], ["O", 0.5874, 0.79, 0.8797], ["O", 0.0045, 0.8879, 0.9501], ["O", 0.9398, 0.0524, 0.7643], ["Ta", 0.154, 0.951, 0.0122], ["B", 0.0875, 0.5611, 0.6396], ["O", 0.9221, 0.6379, 0.9529], ["O", 0.3988, 0.6335, 0.0551], ["O", 0.7396, 0.387, 0.1148], ["Ta", 0.468, 0.1482, 0.6963], ["Ta", 0.1086, 0.2792, 0.4655], ["O", 0.811, 0.8705, 0.8561], ["O", 0.373, 0.4873, 0.6877], ["O", 0.13, 0.666, 0.5925], ["O", 0.6771, 0.618, 0.9742], ["Ta", 0.4644, 0.4988, 0.3278], ["O", 0.4861, 0.227, 0.5436], ["Ta", 0.6837, 0.26, 0.923], ["B", 0.1477, 0.7643, 0.6622], ["O", 0.1345, 0.5161, 0.7407], ["O", 0.9608, 0.4161, 0.0213], ["O", 0.1567, 0.2925, 0.1055], ["O", 0.5632, 0.3556, 0.2979], ["O", 0.0431, 0.0942, 0.9955], ["O", 0.8258, 0.1389, 0.2376], ["O", 0.6194, 0.1565, 0.3369], ["Ta", 0.0347, 0.2735, 0.9829], ["O", 0.2215, 0.8533, 0.6298], ["O", 0.4922, 0.9393, 0.4142], ["Ta", 0.2199, 0.9898, 0.528], ["O", 0.2978, 0.4391, 0.9102], ["O", 0.9434, 0.2527, 0.4807], ["O", 0.5129, 0.5954, 0.8423], ["O", 0.6692, 0.5608, 0.6515], ["Ta", 0.2708, 0.6918, 0.1538], ["O", 0.1117, 0.2972, 0.8432], ["O", 0.7967, 0.3825, 0.557], ["O", 0.6456, 0.1902, 0.0757], ["O", 0.4212, 0.9865, 0.0663], ["Ta", 0.9344, 0.752, 0.8389], ["O", 0.3471, 0.055, 0.6122], ["O", 0.3813, 0.8014, 0.2214], ["O", 0.1948, 0.3395, 0.5919], ["B", 0.8444, 0.3239, 0.4602], ["O", 0.9444, 0.9314, 0.2681], ["O", 0.2772, 0.0104, 0.916], ["B", 0.5966, 0.6699, 0.9007], ["O", 0.1374, 0.7437, 0.2643], ["O", 0.7656, 0.4052, 0.8863], ["Ta", 0.5052, 0.592, 0.6515], ["O", 0.4792, 0.017, 0.8552], ["O", 0.7043, 0.8446, 0.6616], ["O", 0.3188, 0.5729, 0.2897], ["O", 0.2062, 0.7908, 0.031], ["O", 0.8773, 0.6615, 0.7102], ["O", 0.8003, 0.343, 0.3509], ["Ta", 0.7779, 0.974, 0.2611], ["O", 0.9972, 0.5014, 0.5831], ["O", 0.1856, 0.1445, 0.4226], ["O", 0.1196, 0.3841, 0.3369], ["O", 0.1749, 0.541, 0.1256], ["O", 0.0862, 0.7756, 0.7675], ["Ta", 0.6119, 0.8719, 0.5123], ["Ta", 0.8295, 0.5458, 0.5874], ["Ta", 0.4344, 0.4823, 0.9831], ["O", 0.1656, 0.9857, 0.1725], ["O", 0.8278, 0.5786, 0.1789], ["B", 0.3996, 0.0045, 0.9493], ["O", 0.3915, 0.1162, 0.2785], ["O", 0.7187, 0.0658, 0.8686], ["Ta", 0.2495, 0.3869, 0.749], ["O", 0.8094, 0.9774, 0.0797], ["Ta", 0.8764, 0.0238, 0.9435], ["O", 0.6387, 0.734, 0.4289], ["Ta", 0.6425, 0.9263, 0.7946], ["O", 0.5491, 0.3681, 0.9566], ["O", 0.3907, 0.4131, 0.136], ["Ta", 0.1017, 0.897, 0.3108], ["O", 0.0639, 0.9251, 0.4718], ["O", 0.5839, 0.5874, 0.2491], ["O", 0.3514, 0.3528, 0.3503], ["O", 0.7356, 0.9537, 0.4262], ["O", 0.7667, 0.7978, 0.2356], ["O", 0.5956, 0.2297, 0.7793], ["Ta", 0.4713, 0.2242, 0.3762], ["O", 0.8284, 0.609, 0.4365], ["O", 0.2671, 0.9345, 0.3771], ["O", 0.8657, 0.2061, 0.9538], ["Ta", 0.4478, 0.9553, 0.2425], ["Ta", 0.2286, 0.4086, 0.2045], ["B", 0.0221, 0.0809, 0.6965], ["O", 0.6081, 0.9558, 0.2111], ["O", 0.3462, 0.2434, 0.7645], ["O", 0.5728, 0.0093, 0.6536], ["O", 0.4911, 0.5307, 0.4856], ["O", 0.1077, 0.1069, 0.6293]]}, "structure_after_r2scan": {"lattice_angstrom": [[11.087, 0.006, 0.261], [0.006, 11.566, 0.238], [0.261, 0.238, 10.84]], "sites_fractional": [["O", 0.4757, 0.7296, 0.6335], ["Ta", 0.7125, 0.6553, 0.2935], ["Ta", 0.8291, 0.5149, 0.0253], ["Ta", 0.7072, 0.2532, 0.2487], ["O", 0.5835, 0.7884, 0.9078], ["O", 0.0033, 0.8831, 0.9403], ["O", 0.9502, 0.0389, 0.7347], ["Ta", 0.1423, 0.9509, 0.0082], ["B", 0.1214, 0.5836, 0.6194], ["O", 0.9445, 0.6323, 0.9481], ["O", 0.3811, 0.6267, 0.0383], ["O", 0.7501, 0.3731, 0.113], ["Ta", 0.4899, 0.1631, 0.7073], ["Ta", 0.157, 0.2897, 0.4361], ["O", 0.8115, 0.859, 0.8489], ["O", 0.3958, 0.473, 0.7618], ["O", 0.1851, 0.6826, 0.5801], ["O", 0.6983, 0.6239, 0.9816], ["Ta", 0.4416, 0.4807, 0.3396], ["O", 0.5377, 0.2603, 0.5763], ["Ta", 0.6778, 0.2898, 0.9555], ["B", 0.1814, 0.7786, 0.6485], ["O", 0.1607, 0.5209, 0.7181], ["O", 0.9832, 0.4119, 0.0315], ["O", 0.1344, 0.2524, 0.0735], ["O", 0.551, 0.3425, 0.3045], ["O", 0.0308, 0.0889, 0.959], ["O", 0.813, 0.1212, 0.2437], ["O", 0.6239, 0.1562, 0.3772], ["Ta", 0.0099, 0.2607, 0.9634], ["O", 0.264, 0.8656, 0.6238], ["O", 0.4421, 0.9251, 0.4484], ["Ta", 0.2659, 0.9929, 0.5073], ["O", 0.2489, 0.4255, 0.9321], ["O", 0.9878, 0.283, 0.471], ["O", 0.5342, 0.5992, 0.8517], ["O", 0.6758, 0.5607, 0.6396], ["Ta", 0.266, 0.6909, 0.1648], ["O", 0.0903, 0.2973, 0.8143], ["O", 0.8335, 0.3993, 0.5552], ["O", 0.634, 0.1956, 0.098], ["O", 0.3867, 0.9993, 0.0763], ["Ta", 0.9435, 0.7515, 0.8307], ["O", 0.3775, 0.1162, 0.5533], ["O", 0.389, 0.7964, 0.2144], ["O", 0.2076, 0.3428, 0.5886], ["B", 0.8778, 0.335, 0.4587], ["O", 0.917, 0.8988, 0.3064], ["O", 0.2696, 0.0172, 0.9046], ["B", 0.6087, 0.6723, 0.9161], ["O", 0.1373, 0.7491, 0.2814], ["O", 0.7789, 0.4196, 0.8906], ["Ta", 0.5104, 0.5794, 0.6602], ["O", 0.482, 0.0157, 0.8708], ["O", 0.6814, 0.8328, 0.6636], ["O", 0.3193, 0.5813, 0.2983], ["O", 0.2105, 0.806, 0.0399], ["O", 0.8755, 0.6677, 0.7084], ["O", 0.8144, 0.3295, 0.3556], ["Ta", 0.7651, 0.9614, 0.2555], ["O", 0.0215, 0.5512, 0.5613], ["O", 0.1858, 0.1386, 0.4173], ["O", 0.1362, 0.3783, 0.2866], ["O", 0.1516, 0.5713, 0.1173], ["O", 0.0942, 0.7853, 0.7433], ["Ta", 0.5845, 0.8592, 0.5197], ["Ta", 0.8468, 0.5591, 0.579], ["Ta", 0.4112, 0.4901, 0.9554], ["O", 0.1118, 0.9907, 0.1701], ["O", 0.8216, 0.5683, 0.1882], ["B", 0.3839, 0.0104, 0.9501], ["O", 0.406, 0.1153, 0.2981], ["O", 0.7209, 0.0473, 0.8431], ["Ta", 0.2395, 0.3738, 0.7532], ["O", 0.8114, 0.9747, 0.074], ["Ta", 0.8708, 0.0147, 0.9198], ["O", 0.6124, 0.7294, 0.4264], ["Ta", 0.6318, 0.9182, 0.8006], ["O", 0.5401, 0.3925, 0.9815], ["O", 0.3481, 0.4176, 0.1304], ["Ta", 0.085, 0.895, 0.3219], ["O", 0.0907, 0.9308, 0.4875], ["O", 0.5725, 0.568, 0.2601], ["O", 0.3427, 0.337, 0.3923], ["O", 0.7062, 0.9402, 0.4279], ["O", 0.736, 0.7923, 0.2114], ["O", 0.5969, 0.2324, 0.8167], ["Ta", 0.4677, 0.2109, 0.4137], ["O", 0.8239, 0.6277, 0.427], ["O", 0.2607, 0.943, 0.3386], ["O", 0.8445, 0.1992, 0.9444], ["Ta", 0.4251, 0.955, 0.2406], ["Ta", 0.1793, 0.4114, 0.1189], ["B", 0.055, 0.0549, 0.6877], ["O", 0.5908, 0.963, 0.225], ["O", 0.3481, 0.2402, 0.7686], ["O", 0.557, 0.0076, 0.658], ["O", 0.4657, 0.5161, 0.504], ["O", 0.1621, 0.0747, 0.6505]]}, "run_times": ["r²SCAN and HSE06 on the channel's crystal in our DFT code (8 atoms): 120 s on 16 vCPUs (Intel Xeon).", "melt, quench and vibrations of the glass with PET-MAD, 6 runs (99 atoms): 1,955 to 2,280 s each on 4 vCPUs (AMD EPYC).", "r²SCAN relaxation of the glass in our DFT code, 6 runs (99 atoms): 195 to 463 s each on 16 vCPUs (AMD EPYC).", "levels of the glass in our DFT code, once with HSE06 and twice with dielectric-dependent PBE0, 6 runs (99 atoms): 195 to 840 s each on 16 vCPUs (AMD EPYC, Intel Xeon).", "melt and quench of the insulator on the channel with PET-MAD, 10 runs (216 atoms): 594 to 1,890 s each on 16 vCPUs (AMD EPYC, Intel Xeon).", "r²SCAN relaxation of the stack in our DFT code, 10 runs (216 atoms): 143 to 432 s each on 16 vCPUs (AMD EPYC, Intel Xeon)."]}